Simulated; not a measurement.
{"formula": "InIrS", "space_group": "Pmn2_1", "property": "effective masses", "method": {"name": "r²SCAN without spin–orbit coupling or phonons, as the bare bands' conductivity masses, averaged over each edge's carriers at 300 K", "program": "The DFT code and BoltzTraP2 26.3.1"}, "notes": ["A carrier's mass is the harmonic mean over directions.", "The distance to the next band is the least at one k-point, among the states within 0.1 eV of the edge.", "Spin–orbit coupling on its heavy atoms can change the masses markedly.", "Coordinates of k are in the reciprocal axes of the conventional cell."], "caution": "Some of these results are doubtful; see the notes after them.", "structure": {"cell": {"a": 8.983, "b": 6.479, "c": 5.708}, "sites": [["In", "2a", 0, 0.0972, 0], ["In", "4b", 0.164, 0.5953, 0.1835], ["Ir", "2a", 0, 0.7424, 0.8012], ["Ir", "4b", 0.1668, 0.2253, 0.3658], ["S", "2a", 0, 0.3541, 0.647], ["S", "4b", 0.1782, 0.8683, 0.5438]], "relaxed_in": "r²SCAN", "starting_structure": "a calculated one from the Alexandria database"}, "values": {"electron_mass_mₑ": 0.83, "electron_masses_by_direction_mₑ": {"along a": 0.46, "along c": 1.1, "along b": 2.0}, "electron_density_of_states_mass_mₑ": 0.96, "effective_density_of_conduction_states_at_300_K_per_cm3": 2.4e+19, "conduction_bottom_at": "Γ", "distance_to_the_next_conduction_band_eV": 0.34, "hole_mass_mₑ": 0.9, "hole_masses_by_direction_mₑ": {"along c": 0.59, "along b": 0.68, "along a": 5.6}, "hole_density_of_states_mass_mₑ": 1.3, "effective_density_of_valence_states_at_300_K_per_cm3": 3.5e+19, "valence_top_at": "zone-boundary point k = (0, 0.5, 0)", "distance_to_the_next_valence_band_eV": 0.0}, "ground_state": {"method": "r²SCAN", "program": "dft", "energy_above_hull_meV_per_atom": 42, "magnetic_order": "none"}, "notes_on_the_results": {"notes": ["The gap of these bands, 0.39 eV, is well under HSE06's with spin–orbit coupling, 0.83, so their edges may be other states than the real ones, or have other shapes.", "The remaining notes are on the crystal's structure and ground state.", "In r²SCAN, a gap as narrow as this crystal's is often half the real one, or less."], "on_the_method": {"known_error": "These bands' gap is far from HSE06's, which our tests don't cover, and a light band's mass can then be off by a factor of two or more."}}, "run_times": {"this_property": ["r²SCAN single point with band energies, 6 runs (18 atoms, 72 k-points): from 9 s (bands at 36 k-points) to 66 s (bands at 250 k-points) on 16 vCPUs, summing to 3.4 min.", "BoltzTraP2, band interpolation and Boltzmann transport (18 atoms, 6 bands, 533 irreducible k-points): 14 s on 4 vCPUs (Intel Xeon).", "Together these used 55 vCPU-minutes."]}}